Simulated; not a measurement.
{"formula": "SmOF", "space_group": "Pnma", "property": "Bader charges", "method": {"name": "r²SCAN, with Bader's analysis of the density", "program": "our DFT code", "known_error": "In our tests on ten compounds of lanthanides with 4f in the core, our DFT code's charge on the lanthanide was 0.03 to 0.08 e higher than VASP's, and no other element's differed by more."}, "notes": ["A Bader charge is not an oxidation state: in a salt it's usually smaller, and in an alloy it also counts how the atoms share the space.", "Our own script averages the atoms' charges, and gives any maximum of the density on a bond between two like atoms of a non-metal or metalloid to those atoms.", "The remaining notes are on the crystal's structure and ground state.", "Sm is calculated as trivalent, with its 4f electrons held in the core, so their moment and levels are left out. Its PAW file is pslibrary's, regenerated with an added f projector that was set by agreement with VASP.", "Sm's empty 4f level may really lie below the conduction band, and narrow the gap.", "The gap in r²SCAN is usually too narrow, unless a real 4f level lies inside it."], "values": {"mean_charges_e": {"Sm": 2.23, "O": -1.38, "F": -0.85}, "mean_basin_volumes_Å3": {"Sm": 14.8, "O": 12.4, "F": 12.5}}, "structure": {"cell": {"a": 6.166, "b": 3.758, "c": 6.846}, "sites": [["Sm", "4c", 0.2232, 0.25, 0.0999], ["O", "4c", 0.35, 0.25, 0.419], ["F", "4c", 0.4783, 0.25, 0.8376]], "relaxed_in": "r²SCAN", "starting_structure": "a calculated one from the Open Quantum Materials Database"}, "ground_state": {"method": "r²SCAN", "program": "our DFT code", "energy_above_hull_meV_per_atom": 35, "magnetic_order_without_4f_moments": "none"}, "notes_on_the_results": {"notes": ["The remaining notes are on the crystal's structure and ground state.", "The crystal lies 35 meV per atom above another structure of this formula, one from the Materials Project in space group R-3m."]}, "run_times": {"this_property": ["Our DFT code, r²SCAN single point with Bader charges (12 atoms, 224 k-points): 24 s on 4 vCPUs (AMD EPYC)."]}}